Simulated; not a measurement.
{"material": "P6₃/mmc Zr(0001) on I4/mmm In(101)", "family": "joints between two conductors", "design": {"substrate": "In", "film": "Zr", "fit": 1}, "method": "One abrupt interface between two stoichiometric slabs in vacuum, at 0 K, with the film strained to the substrate. Indices are on the axes of each space group's standard setting. Each crystal was relaxed beforehand in r²SCAN+rVV10 in VASP. The learned potential PET-MAD ranked its faces and endings, and with D3 chose the arrangement, and but for magnetic metals and some other magnets set the film's thinning and inner displacements and each slab's far face, which DFT holds as they are. r²SCAN+rVV10 in our DFT code (PAW, 480 eV, dipole correction) relaxed up to 6 Å on each side of the interface, and the same atoms of each slab alone, for up to three pairs of endings. The values are those of the pair with the highest work of separation less the cost of its two cuts, which is the potential's less what the bare slabs gain in DFT.", "check_against_measurements": {"summary": "The works were compared with published values for 30 pairs. The 6 pairs of solid elements, whose values rest on estimated surface energies, were 0.27 J/m² off (root mean square), but the 24 of a metal on a carbide, nitride or boride, mostly measured as liquid drops and then raised by 28% (the median by which the solid metals' calculated surface energies exceed their liquids' measured surface tensions), were 1.3 J/m² too high on average, and their differences hardly beat predicting none (1.15 against 1.26 J/m²). The work functions of 41 faces, nearly all of elements, were 0.31 eV off, and 0.11 eV too low on average. Works between other compounds, and the distance, are unchecked. About a fifth of the library was added after this comparison: most of its magnets, ordered alloys and semimetals, every crystal of over 24 atoms, and those with Pr, Nd or a noble gas.", "properties": {"work of separation": {"bar": "missed, with an error in a change of 1.18 J/m², against a bar of 0.45 and 1.44 for predicting no change", "least_change_taken_as_resolved": "1.45 J/m²"}, "contact potential": {"bar": "missed, with an error in a change of 0.41 eV, against a bar of 0.30 and 0.82 for predicting no change", "least_change_taken_as_resolved": "0.45 eV"}}}, "warnings": ["Nothing tests how far the two crystals would react in time, or whether this interface could be grown. Other faces, endings or oxygen contents can give very different values."], "caution": "Some of these results are doubtful; see the notes after them.", "substrate": {"formula": "In", "space_group": "I4/mmm", "face": "(101)", "cells_in_the_ending": 1, "outer_planes_before_relaxing": "In, In at 2.7 Å", "bare_work_function_eV": 3.97}, "film": {"formula": "Zr", "space_group": "P6_3/mmc", "face": "(0001)", "cells_in_the_ending": 1, "outer_planes_before_relaxing": "Zr, Zr at 2.6 Å", "note": "The lattice lengths are the unstrained crystal's, and the bare levels the strained film's.", "bare_work_function_eV": 4.34}, "fit": "1 cell of Zr(0001) on 1 of In(101), with [2-1-10] along [010], in 9.5 Å² and 10 atoms; the film is strained by +2.8% and +2.2% in the plane and −1.6% along its normal", "values": {"work_of_separation_J_per_m2": 2.73, "shortest_distance_across_A": 3.11, "contact_potential_eV": 0.36}, "standard_errors": {}, "definitions": {"work_of_separation_J_per_m2": "The energy to part the interface into two relaxed slabs, with the film still strained.", "shortest_distance_across_A": "The shortest distance between an atom of the substrate and one of the film.", "contact_potential_eV": "The film's work function less the substrate's, on the bare faces that join."}, "search": ["the learned potential PET-MAD, with D3's dispersion, relaxed 32 placings, and has a work of separation of 2.93 J/m² for this one", "Zr ends, before relaxing and in one cell of its face, in Zr, Zr at 2.6 Å"], "other_endings": [], "bonding": "shortest distance across 3.11 Å (Zr–In, the film's atom first); contacts within 1.17 times their covalent radii and 0.7 Å of both atoms' shortest: Zr–In 31.5 per nm² at 3.11–3.13 Å", "structure": {"cell_A": [[3.307, 0.0, 0.0], [1.654, 2.882, 0.0], [0.0, 0.0, 36.0]], "symbols": "In In In In In Zr Zr Zr Zr Zr", "substrate_atoms": 5, "positions_from_the_learned_potential_A": [[1.65, 1.05, 6.53], [3.31, 0.06, 9.24], [3.31, 1.97, 11.87], [1.67, 1.05, 14.5], [0.04, 0.05, 17.03], [1.67, 1.0, 29.47], [3.34, 1.96, 27.07], [1.68, 1.0, 24.5], [3.34, 1.95, 21.96], [1.69, 1.0, 19.47]], "relaxed_positions_A": [[1.65, 1.05, 6.53], [3.31, 0.06, 9.24], [3.31, 1.97, 11.87], [1.69, 1.04, 14.52], [0.06, 0.06, 17.06], [1.69, 1.02, 29.48], [3.35, 1.98, 27.09], [1.7, 1.01, 24.51], [3.36, 1.98, 21.99], [1.7, 1.02, 19.52]], "largest_force_eV_per_A": 0.022}, "notes_on_the_results": {"warnings": ["The calculated cell of In differs in shape from its measured one by over 5%, so the fit and the strains may not be the real crystal's."]}, "run_times": ["structure search with the learned potential PET-MAD and D3 (10 atoms): 55 s on 16 vCPUs (AMD EPYC).", "r²SCAN+rVV10 relaxation of a slab in our DFT code, 2 runs (5 to 10 atoms): 18 to 39 s each on 16 vCPUs (AMD EPYC, Intel Xeon).", "r²SCAN+rVV10 single point of a slab in our DFT code, 2 runs (5 to 10 atoms): 5 to 14 s each on 16 vCPUs (AMD EPYC).", "r²SCAN+rVV10 relaxation of a slab in our DFT code (5 atoms): 25 s on 16 vCPUs (AMD EPYC).", "r²SCAN+rVV10 single point of a slab in our DFT code (5 atoms): 11 s on 16 vCPUs (AMD EPYC)."]}